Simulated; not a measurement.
{"formula": "KMnSb", "space_group": "P4/nmm", "property": "relaxed structure and formation energy", "method": {"name": "r²SCAN+rVV10", "program": "dft", "known_error": "On compounds with a large volume per atom in our tests, it missed measured formation enthalpies by 0.06 eV per atom and volumes by 1.7% on average. Its competing phases and elements may have used one too. Put on one zero, their energies agreed within 0.13 meV per atom in nine of ten, but about one magnetic run in fifty ended in another state."}, "notes": ["A learned potential took the relaxation's first steps, and DFT finished it. No distortion of lower symmetry was looked for, except any that an order of spins or orbitals brings, so the crystal may be unstable against one.", "The values with spin–orbit coupling rest on a further run, with no atom moved and the spins started along c. All the others leave it out.", "The hull is built from a list of measured and predicted phases of these elements, in the same method. Most of those were relaxed by a learned potential and then loosely by DFT, which in a few left the potential's cell as it was.", "In our tests the cohesive energies of 22 transition metals missed by 0.4 eV per atom on average, and a compound carries its elements' errors in proportion.", "Our list of phases has no other structure of this formula, so none was compared.", "Without a U, the gap in r²SCAN+rVV10 of a compound with moments on an open d shell can be several times too narrow.", "With spin–orbit coupling a gap in r²SCAN+rVV10 is usually too narrow, so it needn't be nearer the real one than the gap without.", "r²SCAN+rVV10 can choose the wrong magnetic order, or give one to a crystal that really has none."], "values": {"formation_energy_eV_per_atom": -0.544, "energy_above_hull_meV_per_atom": 0, "cohesive_energy_eV_per_atom": 2.94, "band_gap_eV": 1.24, "gap_is_direct": true, "least_direct_gap_eV": 1.24, "density_g_per_cm3": 4.13, "volume_Å3_per_atom": 28.93, "magnetic_order": "antiferromagnetic", "kind_of_order_is_decided_in_this_method": true, "net_moment_μB_per_formula_unit": 0.0, "formation_energy_with_spin_orbit_eV_per_atom": -0.543, "band_gap_with_spin_orbit_eV": 1.14, "dimensions_of_bonding": 3, "is_polar": false, "nearest_neighbours_Å": {"Mn–Sb": 2.79, "K–Sb": 3.51}, "neighbours": {"K": "5 Sb (4 at 3.51 and 1 at 3.72 Å), 4 Mn at 3.66 Å and 4 K at 4.08 Å [1 more Sb at 4.40 Å]", "Mn": "4 Sb at 2.79 Å, 4 Mn at 3.27 Å and 4 K at 3.66 Å", "Sb": "4 Mn at 2.79 Å and 5 K (4 at 3.51 and 1 at 3.72 Å) [1 more K at 4.40 Å]"}, "lowest_mixture_of_other_formulas": [{"formula": "K5Sb4", "space_group": "C2/m", "share_of_atoms": 0.6, "formation_energy_eV_per_atom": -0.571, "structure_is_from": "the Materials Project"}, {"formula": "Mn3Sb", "space_group": "Cmcm", "share_of_atoms": 0.267, "formation_energy_eV_per_atom": -0.136, "structure_is_by_analogy": true}, {"formula": "Mn", "share_of_atoms": 0.133}], "energy_above_that_mixture_meV_per_atom": -165}, "measured": ["Measured at an unlisted temperature: a = 4.629 Å and c = 8.121 Å (Schucht et al., Zeitschrift für anorganische und allgemeine Chemie 625, 31, 1999; COD 1521901). The relaxed volume is 0.2% smaller. In the measured cell, the relaxed fractional coordinates put every atom within 0.05 Å of its measured place.", "The measured magnetic order is antiferromagnetic, in a pattern that keeps the crystal's unit cell, by neutron diffraction (Schucht et al., Zeitschrift für anorganische und allgemeine Chemie, 1999).", "The measured ordered moment of its Mn atoms is 4 ± 0.1 μB, at 11 K, by neutron diffraction, on a powder (Schucht et al., Zeitschrift für anorganische und allgemeine Chemie, 1999).", "The measured direction of the moments is along c, at 11 K, by neutron diffraction, on a powder (Schucht et al., Zeitschrift für anorganische und allgemeine Chemie, 1999).", "A real order can be non-collinear, or repeat over a longer distance than any of the few arrangements that are calculated.", "An ordered moment that is measured by neutrons includes the orbital part, and in an antiferromagnet is lowered by zero-point fluctuations of the spins, while a calculated one is the spin within a sphere.", "Measured: volume 29.00 Å³/atom (diffraction)."], "structure": {"origin_choice": 2, "cell": {"a": 4.626, "c": 8.114}, "sites": [["K", "2c", 0.25, 0.25, 0.3492], ["Mn", "2a", 0.75, 0.25, 0], ["Sb", "2c", 0.25, 0.25, 0.8073]], "relaxed_in": "r²SCAN+rVV10", "before_relaxation": {"source": "a measured one from the Crystallography Open Database", "space_group": "P4/nmm", "origin_choice": 2, "cell": {"a": 4.629, "c": 8.121}, "sites": [["K", "2c", 0.25, 0.25, 0.344], ["Mn", "2a", 0.75, 0.25, 0], ["Sb", "2c", 0.25, 0.25, 0.804]]}}, "notes_on_the_results": {"notes": ["The formation energy is relative to bcc K, antiferromagnetic δ-Mn (lower in r²SCAN+rVV10 than its usual form) and rhombohedral Sb.", "The relaxed crystal is itself among the listed phases, one from the Materials Project, and the Materials Project or the COD lists a sample in its space group.", "The band gap is direct, at Γ. The valence bands are as high at Z, to within 0.01 eV."]}, "run_times": {"relaxation_and_ground_state": ["r²SCAN+rVV10 single point, 7 runs (6 atoms, spin-polarised): from 9 s (75 k-points) to 30 s (216 k-points) on 4 vCPUs, summing to 1.9 min.", "r²SCAN+rVV10 single point, 6 runs (12 atoms, spin-polarised, light settings): from 8 s (147 k-points) to 14 s (150 k-points) on 16 vCPUs (AMD EPYC), summing to 65 s.", "r²SCAN+rVV10 relaxation, 2 runs (6 atoms, spin-polarised, 5 steps): 8 s (75 k-points) and 29 s (192 k-points) on 4 vCPUs.", "r²SCAN+rVV10 single point with band energies, 3 runs (6 atoms, spin-polarised): from 15 s (36 k-points, bands at 12 k-points) to 37 s (216 k-points, bands at 59 k-points) on 4 vCPUs (Intel Xeon Platinum 8259CL), summing to 83 s.", "r²SCAN+rVV10+SOC single point with band energies (6 atoms, 36 k-points, bands at 12 k-points): 42 s on 4 vCPUs (AMD EPYC 9R45).", "r²SCAN+rVV10+SOC single point with band energies (6 atoms, 36 k-points, with a search for the band edges over many further k-points): 9 s on one H100 GPU.", "Together these used 36 vCPU-minutes and 9 s of an H100."]}}